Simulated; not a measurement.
{"formula": "V2O3F", "space_group": "Cmcm", "property": "band gap and magnetic moments under pressure", "method": {"name": "r²SCAN+U (U = 1 eV on V), from cells of slightly less and more volume with the shape and atoms relaxed, at 0 K", "program": "dft", "known_error": "In our tests of r²SCAN on nine mostly stiff crystals without moments, the gap's dE/d ln V was on average 1.0 eV from the measured one and its dE/dP 7 meV per GPa, though a soft crystal's error per GPa can be many times that, and those tests say nothing of a magnet's slopes."}, "notes": ["The remaining notes are on the crystal's structure and ground state.", "In our tests on oxides, the gap in r²SCAN with a U missed measured ones by 0.5 eV on average, and was about as often too wide as too narrow.", "r²SCAN+U can choose the wrong magnetic order, or give one to a crystal that really has none."], "caution": "Some of these results are doubtful; see the notes after them.", "structure": {"cell": {"a": 6.283, "b": 6.788, "c": 11.882}, "sites": [["V", "4a", 0, 0, 0], ["V", "4c", 0, 0.0049, 0.25], ["V", "8f", 0, 0.4526, 0.1249], ["O", "8e", 0.3062, 0, 0], ["O", "8f", 0, 0.196, 0.1257], ["O", "8g", 0.1939, 0.4972, 0.25], ["F", "8f", 0, 0.1978, 0.624]], "relaxed_in": "r²SCAN+U (U = 1 eV on V)", "starting_structure": "a calculated one from the Materials Project"}, "values": {"gap_slope_with_pressure_meV_per_GPa": null, "gap_slope_with_log_volume_eV": null, "least_direct_gap_slope_with_log_volume_eV": 3.48, "log_moment_slope_with_log_volume": 0.06, "hydrostatic_bulk_modulus_GPa": 113}, "ground_state": {"method": "r²SCAN+U", "program": "dft", "energy_above_hull_meV_per_atom": 3, "band_gap_eV": 0.57, "magnetic_order": "ferromagnetic"}, "notes_on_the_results": {"notes": ["With 2% less and more volume (steps of 0.02 in ln V), and the shape and atoms relaxed, in the same magnetic order, the pressure changes by +2.80 and −1.72 GPa, which is a bulk modulus of 113 GPa. Each 1% of volume changes a by 0.15%, b by 0.90% and c by −0.05%.", "The r²SCAN+U gap changes by −62 meV when squeezed and by +54 meV when stretched. Those make no single slope. The squeezed side alone gives a dE/d ln V of 3.11 eV and the stretched side 2.70, and neither counts as a result.", "The least direct gap changes by −71 meV when squeezed and by +68 meV when stretched, so its dE/d ln V is 3.48 eV and its dE/dP is −30.9 meV per GPa.", "The integral of the spin density's size, which is 0.58 μB per atom, changes by −0.15% when squeezed and by +0.10% when stretched, so d ln m/d ln V is 0.06. The net moment doesn't change."]}, "run_times": {"this_property": ["r²SCAN+U relaxation in a fixed cell, 8 runs (24 atoms, 144 k-points, spin-polarised): from 25 s (4 steps) to 94 s (5 steps) on 16 vCPUs, summing to 7.8 min.", "r²SCAN+U single point with band energies, 3 runs (24 atoms, 144 k-points, spin-polarised): from 28 s (bands at 44 k-points) to 47 s (bands at 32 k-points) on 16 vCPUs (Intel Xeon), summing to 1.8 min.", "Together these used 2.6 vCPU-hours."]}}